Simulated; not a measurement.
{"formula": "CaRh2B2", "space_group": "I4/mmm", "property": "relaxed structure and formation energy", "method": {"name": "r²SCAN", "program": "dft", "known_error": "On alloys and other crystals with few anions or none in our tests, it missed measured formation enthalpies by 0.05 eV per atom and volumes by 1.5% on average. Its competing phases and elements may have used any of our builds. Put on one zero, their energies agreed within 0.13 meV per atom in nine of ten, but about one magnetic run in fifty ended in another state."}, "notes": ["A learned potential took the relaxation's first steps, and DFT finished it. No distortion of lower symmetry was looked for, except any that an order of spins or orbitals brings, so the crystal may be unstable against one.", "The hull is built from a list of measured and predicted phases of these elements, in the same method. Most of those were relaxed by a learned potential and then loosely by DFT, which in a few left the potential's cell as it was.", "In our tests the cohesive energies of 22 transition metals missed by 0.4 eV per atom on average, and a compound carries its elements' errors in proportion.", "The states at the Fermi level are averaged over about 0.1 eV.", "The formation energy is relative to fcc Ca, fcc Rh and α-rhombohedral B."], "values": {"formation_energy_eV_per_atom": -0.632, "energy_above_hull_meV_per_atom": 65, "cohesive_energy_eV_per_atom": 5.7, "band_gap_eV": 0.0, "states_at_fermi_level_per_eV_per_atom": 0.09, "unenhanced_sommerfeld_coefficient_mJ_per_K2_per_mol_of_atoms": 0.21, "density_g_per_cm3": 6.07, "volume_Å3_per_atom": 14.63, "magnetic_order": "none", "dimensions_of_bonding": 3, "is_polar": false, "nearest_neighbours_Å": {"Rh–B": 2.1, "Ca–Rh": 3.12}, "neighbours": {"Ca": "8 Rh at 3.12 Å, 10 B (8 at 3.17 and 2 at 3.29 Å) and 4 Ca at 3.86 Å", "Rh": "4 B at 2.10 Å, 4 Rh at 2.73 Å and 4 Ca at 3.12 Å", "B": "4 Rh at 2.10 Å and 5 Ca (4 at 3.17 and 1 at 3.29 Å)"}, "lowest_mixture_of_other_formulas": [{"formula": "Ca2Rh5B4", "space_group": "Fmmm", "share_of_atoms": 0.864, "formation_energy_eV_per_atom": -0.693, "structure_is_from": "the Materials Project"}, {"formula": "CaB4", "space_group": "P4/mbm", "share_of_atoms": 0.107, "formation_energy_eV_per_atom": -0.466, "structure_is_from": "the Materials Project"}, {"formula": "Ca3Rh", "space_group": "Pnma", "share_of_atoms": 0.029, "formation_energy_eV_per_atom": -0.305, "structure_is_by_analogy": true}], "energy_above_that_mixture_meV_per_atom": 26}, "measured": ["Measured on CaB2Rh2 (Fddd): volume 14.29 Å³/atom (diffraction)."], "structure": {"cell": {"a": 3.859, "c": 9.822}, "sites": [["Ca", "2a", 0, 0, 0], ["Rh", "4d", 0, 0.5, 0.25], ["B", "4e", 0, 0, 0.3348]], "relaxed_in": "r²SCAN", "before_relaxation": {"source": "a calculated one from the Alexandria database", "space_group": "I4/mmm", "cell": {"a": 3.882, "c": 9.85}, "sites": [["Ca", "2a", 0, 0, 0], ["Rh", "4d", 0, 0.5, 0.25], ["B", "4e", 0, 0, 0.3362]]}}, "notes_on_the_results": {"notes": ["The crystal lies 65 meV per atom above another structure of this formula, a measured one (COD 7209444) in space group Fddd. That structure has a formation energy of −0.696 eV per atom and 14.4 Å³ per atom, and is listed with 10 atoms in its primitive cell. On its own mesh of k-points, that structure's gap is zero in r²SCAN.", "The relaxed crystal is itself among the listed phases, one built by analogy with a form of BaRh₂B₂.", "No lower state came from starting with parallel spins.", "It has no gap, as the valence and conduction bands overlap, by at least 0.56 eV."]}, "run_times": {"relaxation_and_ground_state": ["The learned potential PET-MAD, first guess at the structure, which DFT may not use (5 atoms): 9 s on 4 vCPUs (AMD EPYC).", "r²SCAN single point, 5 runs (5 atoms): from 5 s (147 k-points, spin-polarised) to 7 s (512 k-points, spin-polarised, light settings) on 4 vCPUs (Intel Xeon), summing to 30 s.", "r²SCAN relaxation, 2 runs (5 atoms, 6 steps): 9 s (512 k-points) and 16 s (1,200 k-points) on 4 vCPUs (Intel Xeon).", "r²SCAN single point with band energies, 2 runs (5 atoms, 576 k-points): 5 s (bands at 10 k-points) and 9 s (bands at 284 k-points) on 4 vCPUs (Intel Xeon).", "r²SCAN single point with band energies (5 atoms, 576 k-points, bands at 848 k-points): 3 s on 16 vCPUs (AMD EPYC).", "Together these used 6.0 vCPU-minutes."]}}